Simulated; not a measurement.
{"material": "Y₅Ge₃ on AlGaN₂(000-1)", "family": "contacts to nitride semiconductors", "design": {"semiconductor": "AlGaN2", "face": "(000-1)", "contact": "Y5Ge3"}, "name": "Y₅Ge₃ on AlGaN₂(000-1)", "semiconductor": "AlGaN2", "semiconductor_face": "(000-1)", "contact": "Y5Ge3", "contact_structure": "Mn₅Si₃ type", "contact_space_group": "P6_3/mcm", "spin": "none, so any magnetic order is left out", "terminating_element": null, "segregated_element": null, "method": "Periodic cells of alternating semiconductor and contact, each with two interfaces and its own orientation of the contact, which takes the strain. The learned potential PET-MAD chose each cell's endings and arrangement. Our DFT code then relaxed all but the semiconductor's middle in r²SCAN (with that build's own PAW datasets, at 510 eV). That build's own runs of the bulk crystals set its energies and levels against tables of the crystals' lattices, energies of formation and HSE06 band edges. Those tables and the comparison with measurements were made beforehand, with older builds of our DFT code. A barrier joins r²SCAN's Fermi level to the bulk's HSE06 band edges through the electrostatic potential in that middle, with spin–orbit coupling in the valence edge. It is the named face's, and the interface energy is the mean of that face's and the opposite one's. The interface energy is against the bulk semiconductor and the strained contact, whose strain energy is the learned potential's, at the chemical potentials given, which are in the middle of any range that is left free, and against the pure element for any added atoms. That with no reservoir has each cell at the potentials that favour it least, of those that the two crystals allow with the difference between the two mixed elements held as given. A relaxation has settled once its forces are under 0.12 eV/Å and the next step promises under 0.03 eV, or once they are under 0.35 eV/Å and two steps have gained under 0.03 eV.", "check_against_measurements": {"summary": "This method failed its comparison with measurements on such contacts. Against published electron barriers of 13 contacts on GaN and AlN, it was 1.16 eV off (root mean square), though studies of n-type and p-type layers differ by more than that among themselves. Within one study, the difference between two contacts was 1.00 eV off, which is worse than the 0.42 eV of predicting none. AlGaN₂, BN, most compounds and interface energies are unchecked. That comparison came before the search was made to favour stoichiometric faces, and a rerun of most of its cases was still worse than predicting none. The calculated gaps of GaN and AlN are 3.15 and 5.61 eV, against a measured 3.43 (Liu et al., MRS Proceedings) and 6.02 (Physical Review B 82, 075208, 2010). So these values are this method's, and aren't known to be a real contact's.", "properties": {}}, "notes": ["across this face the ordered alloy is a stack of pure planes, and each face is tried with only three of its four endings, so which parent compound's layer the contact meets, and a surplus of up to a plane, needn't be a preference", "on this polar face the barrier is rough, as the potential's slope in the semiconductor's middle is followed in a straight line to the face", "every interface is clean and at 0 K; the search lets the outer 3 to 4 Å of each crystal mix, which for a reactive metal can take up most or all of the contact, as that may be only 11 Å thick", "the search is short and can miss the lowest arrangement, and the barriers have no image lowering or band bending", "the k-mesh is shifted to leave out the zone's centre, so states at a band's very edge aren't sampled; a negative barrier means that the Fermi level lies in the band, and its size is rough", "VASP supplied the band edges' small steps from the k-mesh to the true extrema, and the spin–orbit shift", "the two mixed elements' chemical potentials differ as the energies of formation of AlN and GaN do, or as nearly as the contact allows", "in choosing the cells, any more or less N than a stoichiometric face has was priced at whichever end of the semiconductor's range of chemical potentials favours it least", "AlGaN₂ is an ordered crystal, which stands for the alloy with equal parts", "the search could add or remove outer atoms, so the element that meets the contact needn't be the one that usually ends this face"], "caution": "Some of these results are doubtful; see the notes after them.", "electron_barrier_eV": 2.53, "hole_barrier_eV": 1.65, "hse06_band_gap_eV": 4.18, "interface_energy_J_per_m2": 0.21, "interface_energy_with_no_reservoir_J_per_m2": 0.9, "values_are": "means over the cells", "cells_without_a_result": 0, "barrier_standard_error_eV": 0.27, "barrier_standard_error_is": "from the 0.27 eV by which such a contact's cells usually scatter", "chemical_potentials_against_the_elements_eV": {"Al": -2.6, "Ga": -0.65, "N": -0.65, "Y": -0.76, "Ge": -1.27}, "cells": [{"contact_face": "(0001)", "contact_strains_percent": [-2.1, -2.1], "area_angstrom2": 60.0, "formula": "Al27Ga28Ge11N61Y20", "electron_barrier_eV": 2.53, "hole_barrier_eV": 1.65, "interface_energy_J_per_m2": 0.21, "rough_electron_barrier_at_the_opposite_face_eV": 1.8, "k_mesh": [4, 4, 1], "largest_force_eV_per_angstrom": 0.1, "relaxation_settled": true, "thickest_mixed_layer_angstrom": 2.4, "contact_atoms": 31, "contact_atoms_over_3.6_angstrom_from_the_semiconductors": 16, "structure_from_the_learned_potential": {"lattice_angstrom": [[6.291, 5.448, 0.0], [-7.864, 2.724, 0.0], [-4.752, -1.498, 34.383]], "species": ["Ge", "Ge", "Ge", "Y", "Y", "Y", "Y", "N", "N", "Y", "Ge", "Ge", "Y", "N", "N", "Y", "Y", "N", "Ga", "Ga", "N", "Ga", "N", "N", "N", "N", "N", "N", "Ga", "Ga", "Ga", "Ga", "Al", "Al", "Al", "Al", "Al", "Al", "Al", "N", "N", "N", "N", "N", "N", "N", "Ga", "Ga", "Ga", "Ga", "Ga", "Ga", "Ga", "N", "N", "N", "N", "N", "N", "N", "Al", "Al", "Al", "Al", "Al", "Al", "Al", "N", "N", "N", "N", "N", "N", "N", "Ga", "Ga", "Ga", "Ga", "Ga", "Ga", "Ga", "N", "N", "N", "N", "N", "N", "N", "Al", "Al", "Al", "Al", "Al", "Al", "Al", "N", "N", "N", "N", "N", "N", "N", "Ga", "Ga", "Ga", "Ga", "Ga", "Ga", "Ga", "N", "N", "N", "N", "N", "N", "N", "Al", "Al", "Al", "Al", "Al", "Al", "Y", "N", "N", "N", "N", "N", "N", "N", "Y", "Y", "Y", "Ge", "Ge", "Ge", "Y", "Y", "Y", "Y", "Y", "Y", "Ge", "Ge", "Ge", "Y", "Y"], "cartesian_positions_angstrom": [[4.418, 5.024, -14.29], [0.341, 3.386, -13.508], [-5.312, 2.315, -13.662], [-2.39, 2.443, -13.819], [-1.304, 5.84, -13.43], [-4.729, 5.263, -13.711], [-0.317, 0.477, -11.749], [-3.355, 6.69, -12.45], [-2.244, 1.606, -11.797], [2.515, 5.426, -11.783], [1.615, 3.191, -10.075], [-0.501, 6.014, -10.421], [-4.894, 2.927, -10.778], [1.145, 1.306, -9.971], [1.313, 6.314, -9.969], [-3.227, 5.955, -10.298], [-1.326, 3.019, -10.356], [-3.217, 3.855, -9.805], [1.57, 6.349, -8.025], [-6.395, 3.661, -7.992], [-4.776, 2.733, -7.36], [-3.179, 3.657, -7.892], [-1.534, 2.707, -7.441], [-3.141, 5.508, -7.326], [-0.018, -0.017, -7.272], [0.053, 5.448, -7.21], [1.569, 2.648, -7.115], [3.122, 5.475, -7.294], [3.035, 3.634, -7.838], [0.128, 3.657, -7.842], [-1.574, 0.765, -8.168], [-1.473, 6.354, -7.922], [-4.739, 2.72, -5.418], [-3.14, 5.466, -5.389], [-1.562, 2.707, -5.441], [0.015, 5.452, -5.334], [-0.006, 0.0, -5.38], [1.573, 2.698, -5.276], [3.146, 5.468, -5.387], [-6.293, 3.603, -4.789], [3.153, 3.643, -4.809], [-3.144, 3.628, -4.883], [-1.573, 6.354, -4.813], [-1.572, 0.917, -4.829], [-0.015, 3.625, -4.807], [1.58, 6.368, -4.81], [-6.291, 3.632, -2.846], [3.145, 3.632, -2.846], [-3.145, 3.632, -2.846], [-1.573, 6.356, -2.846], [-1.573, 0.908, -2.846], [0.0, 3.632, -2.846], [1.573, 6.356, -2.846], [-4.718, 2.724, -2.178], [-3.145, 5.448, -2.178], [-1.573, 2.724, -2.178], [0.0, 5.448, -2.178], [0.0, 0.0, -2.178], [1.573, 2.724, -2.178], [3.145, 5.448, -2.178], [-4.718, 2.724, -0.286], [-3.145, 5.448, -0.286], [-1.573, 2.724, -0.286], [0.0, 5.448, -0.286], [0.0, 0.0, -0.286], [1.573, 2.724, -0.286], [3.145, 5.448, -0.286], [-6.291, 3.632, 0.286], [3.145, 3.632, 0.286], [-3.145, 3.632, 0.286], [-1.573, 6.356, 0.286], [-1.573, 0.908, 0.286], [0.0, 3.632, 0.286], [1.573, 6.356, 0.286], [-6.291, 3.632, 2.252], [3.145, 3.632, 2.252], [-3.145, 3.632, 2.252], [-1.573, 6.356, 2.252], [-1.573, 0.908, 2.252], [0.0, 3.632, 2.252], [1.573, 6.356, 2.252], [-4.718, 2.724, 2.919], [-3.145, 5.448, 2.919], [-1.573, 2.724, 2.919], [0.0, 5.448, 2.919], [0.0, 0.0, 2.919], [1.573, 2.724, 2.919], [3.145, 5.448, 2.919], [-4.72, 2.729, 4.805], [-3.144, 5.447, 4.816], [-1.578, 2.713, 4.811], [0.004, 5.452, 4.812], [0.003, 0.009, 4.81], [1.569, 2.72, 4.811], [3.157, 5.449, 4.807], [-6.289, 3.628, 5.417], [3.137, 3.635, 5.37], [-3.149, 3.62, 5.388], [-1.569, 6.371, 5.368], [-1.568, 0.901, 5.426], [-0.011, 3.627, 5.374], [1.588, 6.364, 5.377], [1.619, 6.38, 7.317], [-0.028, 3.626, 7.319], [3.138, 3.621, 7.318], [-1.582, 6.402, 7.315], [-3.154, 3.621, 7.346], [-6.294, 3.621, 7.395], [-1.559, 0.89, 7.413], [0.015, 5.477, 7.89], [1.552, 2.74, 7.992], [-3.139, 5.45, 7.911], [-1.588, 2.724, 8.05], [3.138, 5.415, 8.049], [-4.713, 2.717, 8.094], [-7.852, 2.723, 8.12], [0.112, 5.508, 9.71], [1.454, 2.823, 9.862], [-1.538, 2.684, 9.95], [3.122, 5.342, 9.942], [-4.774, 2.676, 10.01], [0.082, 0.067, 10.101], [-3.034, 5.432, 10.146], [-0.084, 3.78, 10.439], [-1.593, 0.846, 10.555], [-6.244, 3.779, 10.578], [1.616, 6.295, 10.629], [-1.183, 6.485, 10.687], [2.905, 3.634, 10.743], [-3.169, 3.305, 10.823], [-2.958, 1.593, 12.246], [-0.097, 5.452, 12.352], [2.433, 2.12, 12.458], [4.364, 3.66, 14.236], [-0.174, 2.977, 14.122], [-5.039, 2.04, 14.272], [0.045, 0.18, 14.483], [-2.715, 3.827, 15.367], [1.89, 4.696, 15.422], [-5.61, 2.222, 17.239], [-0.053, 2.18, 17.439], [5.038, 4.243, 17.37], [-2.786, 1.275, 17.365], [-0.627, 5.082, 17.565], [2.81, 2.364, 17.337], [2.04, 4.784, 19.029], [-3.053, 3.794, 19.007]]}, "structure_relaxed_in_r2scan": {"lattice_angstrom": [[6.291, 5.448, 0.0], [-7.864, 2.724, 0.0], [-4.74, -1.569, 34.323]], "species": ["Ge", "Ge", "Ge", "Y", "Y", "Y", "Y", "N", "N", "Y", "Ge", "Ge", "Y", "N", "N", "Y", "Y", "N", "Ga", "Ga", "N", "Ga", "N", "N", "N", "N", "N", "N", "Ga", "Ga", "Ga", "Ga", "Al", "Al", "Al", "Al", "Al", "Al", "Al", "N", "N", "N", "N", "N", "N", "N", "Ga", "Ga", "Ga", "Ga", "Ga", "Ga", "Ga", "N", "N", "N", "N", "N", "N", "N", "Al", "Al", "Al", "Al", "Al", "Al", "Al", "N", "N", "N", "N", "N", "N", "N", "Ga", "Ga", "Ga", "Ga", "Ga", "Ga", "Ga", "N", "N", "N", "N", "N", "N", "N", "Al", "Al", "Al", "Al", "Al", "Al", "Al", "N", "N", "N", "N", "N", "N", "N", "Ga", "Ga", "Ga", "Ga", "Ga", "Ga", "Ga", "N", "N", "N", "N", "N", "N", "N", "Al", "Al", "Al", "Al", "Al", "Al", "Y", "N", "N", "N", "N", "N", "N", "N", "Y", "Y", "Y", "Ge", "Ge", "Ge", "Y", "Y", "Y", "Y", "Y", "Y", "Ge", "Ge", "Ge", "Y", "Y"], "cartesian_positions_angstrom": [[4.437, 5.061, -14.269], [0.335, 3.445, -13.591], [-5.29, 2.392, -13.715], [-2.369, 2.461, -13.822], [-1.267, 5.907, -13.408], [-4.745, 5.309, -13.697], [-0.288, 0.514, -11.702], [-3.32, 6.69, -12.452], [-2.242, 1.649, -11.792], [2.522, 5.45, -11.782], [1.63, 3.179, -10.079], [-0.499, 6.005, -10.43], [-4.891, 2.917, -10.8], [1.157, 1.296, -9.948], [1.329, 6.313, -9.96], [-3.212, 5.989, -10.279], [-1.362, 3.024, -10.298], [-3.254, 3.887, -9.819], [1.579, 6.344, -8.02], [-6.403, 3.646, -7.991], [-4.777, 2.726, -7.347], [-3.196, 3.665, -7.907], [-1.544, 2.709, -7.457], [-3.143, 5.51, -7.318], [-0.018, -0.032, -7.265], [0.06, 5.448, -7.207], [1.572, 2.637, -7.12], [3.114, 5.464, -7.271], [3.029, 3.637, -7.862], [0.133, 3.656, -7.847], [-1.586, 0.714, -8.226], [-1.466, 6.342, -7.929], [-4.74, 2.719, -5.421], [-3.142, 5.465, -5.396], [-1.565, 2.705, -5.468], [0.014, 5.451, -5.339], [-0.011, -0.003, -5.388], [1.574, 2.697, -5.286], [3.144, 5.464, -5.39], [-6.294, 3.603, -4.781], [3.153, 3.64, -4.798], [-3.143, 3.628, -4.87], [-1.574, 6.353, -4.803], [-1.573, 0.918, -4.821], [-0.016, 3.622, -4.805], [1.579, 6.367, -4.796], [-6.291, 3.632, -2.846], [3.145, 3.632, -2.846], [-3.145, 3.632, -2.846], [-1.573, 6.356, -2.846], [-1.573, 0.908, -2.846], [0.0, 3.632, -2.846], [1.573, 6.356, -2.846], [-4.718, 2.724, -2.178], [-3.145, 5.448, -2.178], [-1.573, 2.724, -2.178], [0.0, 5.448, -2.178], [0.0, 0.0, -2.178], [1.573, 2.724, -2.178], [3.145, 5.448, -2.178], [-4.718, 2.724, -0.286], [-3.145, 5.448, -0.286], [-1.573, 2.724, -0.286], [0.0, 5.448, -0.286], [0.0, 0.0, -0.286], [1.573, 2.724, -0.286], [3.145, 5.448, -0.286], [-6.291, 3.632, 0.286], [3.145, 3.632, 0.286], [-3.145, 3.632, 0.286], [-1.573, 6.356, 0.286], [-1.573, 0.908, 0.286], [0.0, 3.632, 0.286], [1.573, 6.356, 0.286], [-6.291, 3.632, 2.252], [3.145, 3.632, 2.252], [-3.145, 3.632, 2.252], [-1.573, 6.356, 2.252], [-1.573, 0.908, 2.252], [0.0, 3.632, 2.252], [1.573, 6.356, 2.252], [-4.718, 2.724, 2.919], [-3.145, 5.448, 2.919], [-1.573, 2.724, 2.919], [0.0, 5.448, 2.919], [0.0, 0.0, 2.919], [1.573, 2.724, 2.919], [3.145, 5.448, 2.919], [-4.721, 2.726, 4.811], [-3.145, 5.445, 4.822], [-1.579, 2.711, 4.818], [0.002, 5.45, 4.818], [0.002, 0.006, 4.818], [1.569, 2.717, 4.818], [3.156, 5.447, 4.813], [-6.288, 3.626, 5.408], [3.138, 3.633, 5.367], [-3.15, 3.62, 5.384], [-1.57, 6.367, 5.366], [-1.568, 0.9, 5.417], [-0.01, 3.626, 5.368], [1.588, 6.361, 5.372], [1.618, 6.376, 7.323], [-0.026, 3.621, 7.322], [3.141, 3.616, 7.326], [-1.582, 6.396, 7.328], [-3.156, 3.617, 7.354], [-6.294, 3.615, 7.397], [-1.56, 0.883, 7.414], [0.017, 5.47, 7.884], [1.555, 2.733, 7.978], [-3.137, 5.444, 7.924], [-1.588, 2.717, 8.032], [3.138, 5.412, 8.04], [-4.715, 2.712, 8.084], [-7.853, 2.721, 8.106], [0.111, 5.49, 9.711], [1.452, 2.809, 9.858], [-1.535, 2.671, 9.942], [3.117, 5.344, 9.947], [-4.777, 2.667, 10.019], [0.082, 0.056, 10.101], [-3.049, 5.417, 10.177], [-0.083, 3.761, 10.418], [-1.591, 0.838, 10.537], [-6.245, 3.772, 10.56], [1.61, 6.291, 10.618], [-1.191, 6.472, 10.665], [2.894, 3.636, 10.726], [-3.16, 3.287, 10.801], [-2.929, 1.595, 12.253], [-0.1, 5.48, 12.349], [2.373, 2.139, 12.472], [4.345, 3.688, 14.198], [-0.199, 2.982, 14.101], [-5.049, 2.064, 14.25], [0.037, 0.184, 14.556], [-2.728, 3.851, 15.34], [1.875, 4.738, 15.392], [-5.568, 2.245, 17.243], [-0.044, 2.222, 17.355], [5.036, 4.257, 17.396], [-2.769, 1.285, 17.285], [-0.618, 5.11, 17.476], [2.827, 2.386, 17.251], [2.033, 4.796, 18.977], [-3.012, 3.809, 18.957]]}}], "notes_on_the_results": {"notes": ["in cell 1 one or more of the contact's atoms have at least four N neighbours, as in their nitride, which the mixed layer's thickness can miss; the barrier is that of this reacted interface", "in cell 1 the two interfaces together hold much more N than the semiconductor's formula gives, as the search could add and remove atoms; a real contact with less N to draw on could have another barrier", "in its cell the two crystals have mixed, so the interface isn't abrupt: the barrier there is that of the mixed layer found, and not of the contact's own crystal and face, and the interface energy includes the heat of that reaction, as far as this thin cell and short search let it go", "the search could add or remove atoms at the chemical potentials given, as if from a reservoir, and the interface energy includes what that gained; had the two crystals been their only source, with pure elements left over or the alloy's proportions shifted, the same cells would give 0.90 J/m², or less if those elements reacted in turn"]}, "run_times": ["structure search with the learned potential PET-MAD (147 atoms): 524 s on 16 vCPUs (Intel Xeon).", "r²SCAN relaxation of a contact's cell in our DFT code (147 atoms): 143 s on 16 vCPUs (Intel Xeon).", "r²SCAN single point of a contact's cell in our DFT code (147 atoms): 113 s on 16 vCPUs (Intel Xeon).", "r²SCAN single point of the bulk semiconductor in our DFT code (4 atoms): 4 s on 16 vCPUs (AMD EPYC).", "r²SCAN single points of the bulk references in our DFT code, 3 runs (2 to 16 atoms): 4 to 8 s each on 8 vCPUs (AMD EPYC).", "r²SCAN single points of the bulk references in our DFT code, 4 runs (1 to 4 atoms): 4 to 7 s each on 16 vCPUs (AMD EPYC, Intel Xeon)."]}